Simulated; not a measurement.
{"formula": "La5InSn3", "space_group": "P6_3/mcm", "property": "orbital make-up of the electronic states", "method": {"name": "r²SCAN, with Löwdin's projections of the states", "program": "our DFT code", "known_error": "In our tests on 61 crystals, our DFT code and VASP agreed within 0.05 eV on a centre and 1 point on a share nine times in ten, but another choice of orbitals often changes a share by 10 to 60% of itself, and typically moves a centre by 0.1 eV, or by 0.3 for an early metal's d and 0.7 for a metal's p."}, "notes": ["Our DFT code projects the states on free atoms' orbitals, made orthogonal by Löwdin's method, and our own script averages over energy, so counts and shares are approximate.", "A shell's centre is the mean energy of the middle 80% of its filled states, over all its element's atoms, and its marks are the means around their 10% and 90% points. Its count includes its share of the bonds, so a formally empty shell has one too.", "Energies are from the Fermi level, and states are counted down to −12 eV, or −17 for La 5d, In 5s, In 5p, Sn 5s and Sn 5p. A shell may have gaps between its marks, so its centre is a mean and needn't be a level. Weight in a distant band can pull a mark far out, and the centre too.", "Densities of states are of both spins, and are converged to about 5%, except beside narrow peaks and in dips. Those at the Fermi level are averaged over about 0.1 eV, so beside a steep edge they take in its tail.", "The rest of the states lies in shells that aren't named, such as most elements' outer s, or in no orbital, as between the atoms. Most metals' empty p shells aren't projected on, so their neighbours' counts and shares take in part of that weight.", "The d shell of La is wide enough to take in part of the neighbours' states, so its weight in the filled states and at the Fermi level can be too high.", "The f shell of La is empty in the free atom, so its count is mixed in from other states, and its weight in the filled states and at the Fermi level depends much on the projection.", "These states are calculated without spin–orbit coupling, which would split In 5p and Sn 5p.", "The remaining notes are on the crystal's structure and ground state.", "r²SCAN can give a metal moments that are too large, or that the real one lacks, and can choose the wrong order."], "structure": {"cell": {"a": 9.848, "c": 6.896}, "sites": [["La", "4d", "1/3", "2/3", 0], ["La", "6g", 0.2834, 0, 0.25], ["In", "2b", 0, 0, 0], ["Sn", "6g", 0.6287, 0, 0.25]], "relaxed_in": "r²SCAN", "starting_structure": "a calculated one from the Alexandria database"}, "values": {"filled_shells": {"La 5d": {"electrons_per_atom": 2.1, "centre_eV": -1.52, "lower_mark_eV": -5.3, "upper_mark_eV": -0.2}, "La 4f": {"electrons_per_atom": 0.1, "centre_eV": -0.97, "lower_mark_eV": -3.2, "upper_mark_eV": -0.1}, "In 5s": {"electrons_per_atom": 1.2, "centre_eV": -5.25, "lower_mark_eV": -6.3, "upper_mark_eV": -3.1}, "In 5p": {"electrons_per_atom": 1.7, "centre_eV": -1.65, "lower_mark_eV": -4.9, "upper_mark_eV": -0.3}, "Sn 5s": {"electrons_per_atom": 1.4, "centre_eV": -6.84, "lower_mark_eV": -7.3, "upper_mark_eV": -5.9}, "Sn 5p": {"electrons_per_atom": 2.9, "centre_eV": -1.5, "lower_mark_eV": -2.6, "upper_mark_eV": -0.6}}, "states_at_the_fermi_level_per_eV_per_atom": 0.79, "mean_states_per_eV_per_atom_in_ranges_from_the_fermi_level": {"−1.5 to 0 eV": 0.94, "−0.3 to 0 eV": 0.85, "0 to 0.3 eV": 0.79, "0 to 1.5 eV": 0.87}, "shares_at_the_fermi_level_percent": {"La 5d": 66, "Sn 5p": 13, "In 5p": 9, "La 4f": 7, "Sn 5s": 1, "the rest": 4}, "states_at_the_fermi_level_per_eV_per_atom_of_its_element": {"La 5d": 0.93, "La 4f": 0.098, "In 5s": 0.021, "In 5p": 0.65, "Sn 5s": 0.015, "Sn 5p": 0.31}}, "ground_state": {"method": "r²SCAN", "program": "our DFT code", "energy_above_hull_meV_per_atom": 77, "magnetic_order": "ferromagnetic"}, "notes_on_the_results": {"notes": ["Within 1.5 eV of the Fermi level the density of states, per eV and atom and averaged over about 0.1 eV, is highest (1.28) at −1.20 eV. It stays above half of that from −2.12 to −0.73 eV, which reaches beyond those 1.5 eV. Within 1.5 eV of the Fermi level it is lowest (0.60) at −0.65 eV."]}, "run_times": {"this_property": ["Our DFT code, r²SCAN single point with density of states (18 atoms, 80 k-points, 640-point k-mesh for the density of states, spin-polarised): 2.7 min on 16 vCPUs (Intel Xeon)."]}}